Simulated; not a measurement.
{"material": "amorphous SiO₂/largely crystalline HfO₂ with an oxide layer of 75% Mg and 25% Ge", "family": "dipole layers between amorphous silica and largely crystalline hafnia", "design": {"dopant": "Ge", "codopant": "Mg", "share": 75}, "added_cations_1e14_per_cm2": {"Ge": 1.81, "Mg": 5.44}, "method": "Learned potentials made this structure. NEP89 quenched the two films, and PET-MAD relaxed them, and then, with every mass set to 25 u, melted the middle of the stack at 5000 K, held it at 3200 K for 4.5 ps, cooled it to 1400 K in 9 ps and then to 100 K, and relaxed it. r²SCAN at 500 eV (PAW, Γ point, dipole correction) then relaxed it for up to 12 steps, towards 0.12 eV/Å. Atoms tagged 0 stayed where the potentials put them, and those tagged 2 moved as one body. The undoped stacks' and crystalline oxides' values were calculated beforehand in the DFT code, with the same PAW files. A threshold shift is the vacuum step of a blank, which is the same stack with a layer of HfO₂, less this stack's.", "check_against_measurements": "This method missed its check: for six elements, differences between mean shifts were 0.32 V off, where 0.25 was allowed and predicting no change gives 0.44. That supports a large change's direction, and not its size. The other quantities are unchecked. No measured shift was compared for Ge.", "limits": "There is no silicon channel, gate metal or fixed charge, and the layer was put at the interface by hand. The potentials have no explicit long-range electrostatics. PET-MAD's energies favour large dipoles more than r²SCAN's do, so it probably exaggerates differences between layers. The slab's free faces can set its gap. The melt's height is fixed by an assumed volume for each oxide, which the added thickness mostly repeats.", "note": "This is one small glass. Its step scatters from glass to glass by 0.6 to 1.2 V, depending on the layer, so only the mean of many is a prediction. A state's shares are as the DFT code divides it among the atoms, and another division would give other shares.", "zero_of_the_shifts": "The blank only adds HfO₂ to HfO₂, which should shift nothing, yet its vacuum step lies 0.26 ± 0.05 V from that of the stack with no layer, for an unknown cause. So the zero of these shifts is unsure by about that much, and those from the blank were mostly more negative than the measured ones.", "threshold_shift_of_all_cells_V": {"mean": -0.305, "standard_error": 0.086, "cells": 127, "mean_from_the_stack_with_no_layer": -0.042}, "r2SCAN": {"vacuum_step_hafnia_less_silica_eV": -2.054, "slab_gap_eV": 4.143, "highest_filled_state_shares": {"O": 0.95, "Si": 0.03, "Hf": 0.0, "Mg": 0.02, "Ge": 0.0}, "lowest_empty_state_shares": {"O": 0.39, "Si": 0.0, "Hf": 0.61, "Mg": 0.0, "Ge": 0.0}, "threshold_shift_V": 1.138, "largest_force_left_eV_per_angstrom": 0.041, "dopants": {"Ge": {"effective_coordination_number": 3.95, "oxygen_bond_angstrom": 1.757, "share_of_its_oxygens_on_Si": 0.25, "share_of_its_oxygens_on_Hf": 0.62}, "Mg": {"effective_coordination_number": 4.3, "oxygen_bond_angstrom": 2.024, "share_of_its_oxygens_on_Si": 0.33, "share_of_its_oxygens_on_Hf": 0.71}}, "Si_O_Si_bridges": 44, "oxygens_on_one_Si": 8, "O_O_bonds": 0}, "structure_from_the_learned_potentials": {"cell_angstrom": [10.5, 10.5, 29.0], "elements": "O O O O O O O O O O Si O O Si O Si O Si Si Si O O Si O Si Si O O O O O O O O O Si Si Si Si O O O O Si Si Si Si O O O O O O Si O Si Si Si O Si Si O O O Si O O O O O O O O O Hf O O Hf O O O O Hf Hf O Hf Hf O O O O O O O Hf Hf Hf O O O Hf O O O O Hf O O O O O Hf Hf O O O O Hf O O O Hf Hf O O Hf Hf O O O Hf O Hf O O Hf Hf O Hf O Hf O O O O O Mg O O Mg O Ge O Ge Mg O O O Mg O Mg Mg", "tags": "111111010110011001101100110001111110100000001100101011010100010101000000212212122222111121121111122112211112221212222211212122112222211111212211111111111111111111", "positions_angstrom": [[1.851, 4.493, 12.374], [4.263, 6.507, 13.885], [9.898, 10.201, 11.32], [1.564, 0.437, 10.052], [9.953, 4.882, 11.451], [10.362, 1.676, 15.826], [4.453, 9.65, 7.114], [9.197, 1.268, 13.439], [8.537, 1.467, 6.665], [8.476, 6.975, 11.176], [4.908, 5.783, 12.574], [7.376, 3.233, 5.352], [0.946, 4.693, 7.354], [3.053, 3.457, 12.729], [5.926, 0.237, 11.009], [6.876, 3.673, 9.276], [5.668, 2.308, 6.877], [5.716, 9.316, 11.764], [1.641, 2.006, 10.57], [7.638, 4.477, 6.393], [7.579, 4.657, 10.33], [6.98, 2.121, 9.712], [7.037, 1.801, 6.138], [3.736, 7.984, 9.173], [9.516, 2.369, 14.592], [0.043, 10.315, 9.828], [4.227, 7.091, 6.766], [0.634, 2.072, 6.946], [2.06, 8.692, 7.248], [1.184, 0.441, 13.258], [4.493, 4.213, 12.622], [4.353, 6.277, 11.121], [5.458, 1.219, 14.32], [0.288, 2.139, 11.486], [10.305, 3.594, 13.884], [10.15, 5.696, 7.378], [9.909, 6.965, 14.705], [1.544, 3.213, 7.684], [5.978, 0.838, 9.525], [6.539, 0.26, 5.761], [0.088, 8.867, 9.08], [5.784, 6.479, 8.743], [7.687, 3.846, 7.892], [4.573, 2.698, 8.003], [7.621, 7.28, 12.55], [4.925, 7.191, 9.919], [0.469, 8.68, 7.498], [9.09, 5.178, 6.253], [5.913, 8.27, 10.53], [5.279, 3.87, 8.918], [6.992, 8.778, 12.665], [10.352, 9.984, 6.722], [2.919, 2.312, 11.54], [10.376, 0.836, 12.403], [9.738, 0.863, 8.853], [0.326, 4.745, 12.818], [5.798, 6.813, 7.136], [8.92, 5.594, 10.412], [4.536, 1.378, 8.959], [9.944, 0.983, 7.252], [3.575, 8.362, 7.584], [6.499, 6.08, 12.659], [6.461, 5.6, 6.307], [9.477, 6.043, 16.022], [6.073, 9.755, 6.977], [2.862, 2.956, 14.255], [9.519, 5.755, 8.871], [6.605, 8.215, 6.825], [3.15, 3.108, 7.343], [6.627, 10.364, 8.393], [1.504, 2.949, 9.271], [10.481, 7.232, 6.981], [4.592, 1.329, 21.83], [9.893, 7.78, 19.736], [1.09, 8.05, 23.22], [1.087, 9.304, 21.637], [8.64, 2.3, 18.6], [6.338, 5.465, 22.119], [2.782, 7.925, 19.666], [1.092, 6.578, 21.832], [6.338, 4.091, 23.59], [8.086, 9.306, 21.637], [9.839, 5.467, 22.12], [4.591, 2.798, 23.221], [5.768, 3.895, 15.496], [1.23, 3.911, 19.526], [9.884, 0.932, 17.845], [9.818, 4.918, 19.813], [8.089, 6.581, 21.83], [7.912, 5.023, 17.857], [2.775, 10.093, 15.189], [1.092, 4.052, 21.64], [6.099, 6.404, 16.202], [6.352, 10.436, 19.969], [2.811, 6.484, 18.148], [1.041, 8.968, 19.525], [4.637, 9.043, 19.536], [2.841, 1.651, 23.647], [2.839, 4.092, 23.598], [8.27, 10.271, 17.907], [7.904, 3.871, 19.494], [9.834, 1.652, 23.647], [2.841, 6.902, 23.648], [6.264, 5.282, 19.913], [1.142, 5.109, 17.958], [6.473, 6.598, 18.25], [1.019, 7.617, 17.808], [6.339, 9.342, 23.595], [8.09, 1.334, 21.821], [4.589, 6.58, 21.828], [4.285, 10.276, 17.932], [9.837, 0.216, 22.12], [4.572, 3.968, 19.501], [6.338, 6.9, 23.647], [9.839, 6.902, 23.646], [4.595, 9.305, 21.635], [4.586, 4.053, 21.639], [2.839, 0.216, 22.12], [6.439, 7.978, 19.774], [0.843, 2.202, 18.57], [1.088, 1.329, 21.837], [4.643, 0.115, 15.872], [4.591, 8.05, 23.219], [9.936, 10.433, 19.891], [2.84, 9.343, 23.589], [8.089, 2.8, 23.216], [2.661, 1.107, 18.369], [3.05, 2.684, 19.577], [8.089, 4.058, 21.634], [6.344, 1.649, 23.644], [8.088, 8.05, 23.221], [9.838, 4.093, 23.591], [6.342, 0.213, 22.119], [2.833, 5.24, 19.992], [1.165, 10.223, 17.782], [9.862, 6.359, 18.069], [8.182, 9.042, 19.504], [8.479, 7.07, 13.907], [1.089, 2.802, 23.224], [2.784, 10.42, 20.03], [2.84, 5.464, 22.124], [9.834, 9.343, 23.592], [4.654, 7.446, 18.202], [4.063, 4.757, 17.719], [3.09, 7.148, 16.185], [3.247, 1.837, 16.587], [1.647, 8.702, 16.157], [0.34, 6.108, 13.672], [5.291, 8.84, 15.44], [6.844, 1.142, 18.504], [0.144, 8.31, 15.079], [6.411, 2.312, 15.273], [8.178, 7.589, 17.975], [4.716, 7.212, 15.441], [7.526, 5.038, 15.791], [6.153, 2.793, 19.305], [8.101, 2.976, 15.153], [4.313, 9.258, 12.488], [3.866, 3.638, 15.939], [6.222, 1.314, 16.709], [1.84, 1.399, 15.006], [2.703, 9.754, 13.239]]}, "structure_after_r2SCAN": {"cell_angstrom": [10.5, 10.5, 29.0], "elements": "O O O O O O O O O O Si O O Si O Si O Si Si Si O O Si O Si Si O O O O O O O O O Si Si Si Si O O O O Si Si Si Si O O O O O O Si O Si Si Si O Si Si O O O Si O O O O O O O O O Hf O O Hf O O O O Hf Hf O Hf Hf O O O O O O O Hf Hf Hf O O O Hf O O O O Hf O O O O O Hf Hf O O O O Hf O O O Hf Hf O O Hf Hf O O O Hf O Hf O O Hf Hf O Hf O Hf O O O O O Mg O O Mg O Ge O Ge Mg O O O Mg O Mg Mg", "tags": "111111010110011001101100110001111110100000001100101011010100010101000000212212122222111121121111122112211112221212222211212122112222211111212211111111111111111111", "positions_angstrom": [[1.901, 4.485, 12.199], [4.232, 6.412, 13.786], [9.852, 10.19, 11.287], [1.556, 0.397, 10.04], [9.956, 4.884, 11.39], [10.381, 1.726, 15.68], [4.453, 9.65, 7.114], [9.158, 1.313, 13.347], [8.537, 1.467, 6.665], [8.469, 6.992, 11.107], [4.922, 5.73, 12.482], [7.376, 3.233, 5.352], [0.946, 4.693, 7.354], [3.088, 3.44, 12.586], [5.927, 0.234, 11.006], [6.876, 3.673, 9.276], [5.668, 2.308, 6.877], [5.723, 9.313, 11.749], [1.634, 1.968, 10.53], [7.638, 4.477, 6.393], [7.571, 4.658, 10.331], [6.979, 2.121, 9.711], [7.037, 1.801, 6.138], [3.736, 7.984, 9.173], [9.535, 2.432, 14.46], [0.024, 10.305, 9.811], [4.227, 7.091, 6.766], [0.634, 2.072, 6.946], [2.06, 8.692, 7.248], [1.142, 0.45, 13.181], [4.547, 4.152, 12.464], [4.34, 6.262, 11.065], [5.501, 1.24, 14.073], [0.272, 2.132, 11.418], [10.38, 3.62, 13.772], [10.15, 5.696, 7.378], [9.97, 6.977, 14.54], [1.544, 3.213, 7.684], [5.978, 0.838, 9.525], [6.539, 0.26, 5.761], [0.088, 8.867, 9.08], [5.784, 6.479, 8.743], [7.687, 3.846, 7.892], [4.573, 2.698, 8.003], [7.615, 7.276, 12.476], [4.929, 7.199, 9.901], [0.469, 8.68, 7.498], [9.09, 5.178, 6.253], [5.93, 8.26, 10.522], [5.279, 3.87, 8.918], [6.996, 8.769, 12.65], [10.352, 9.984, 6.722], [2.934, 2.242, 11.47], [10.334, 0.843, 12.336], [9.738, 0.863, 8.853], [0.395, 4.761, 12.698], [5.798, 6.813, 7.136], [8.907, 5.596, 10.383], [4.536, 1.378, 8.959], [9.944, 0.983, 7.252], [3.575, 8.362, 7.584], [6.5, 6.072, 12.599], [6.461, 5.6, 6.307], [9.568, 6.048, 15.851], [6.073, 9.755, 6.977], [2.864, 2.983, 14.112], [9.519, 5.755, 8.871], [6.605, 8.215, 6.825], [3.15, 3.108, 7.343], [6.627, 10.364, 8.393], [1.504, 2.949, 9.271], [10.481, 7.232, 6.981], [4.617, 1.321, 21.579], [9.918, 7.785, 19.525], [1.115, 8.042, 22.969], [1.112, 9.296, 21.386], [8.665, 2.3, 18.383], [6.363, 5.457, 21.868], [2.804, 7.929, 19.438], [1.117, 6.57, 21.581], [6.363, 4.082, 23.339], [8.111, 9.298, 21.386], [9.864, 5.459, 21.869], [4.616, 2.79, 22.97], [5.775, 3.933, 15.246], [1.269, 3.906, 19.282], [9.91, 0.937, 17.639], [9.846, 4.916, 19.576], [8.114, 6.573, 21.578], [7.925, 5.023, 17.613], [2.804, 10.124, 15.006], [1.117, 4.044, 21.389], [6.123, 6.427, 15.994], [6.383, 10.446, 19.726], [2.832, 6.503, 17.924], [1.067, 8.967, 19.286], [4.668, 9.055, 19.286], [2.866, 1.642, 23.396], [2.864, 4.083, 23.347], [8.295, 10.276, 17.667], [7.924, 3.875, 19.241], [9.86, 1.644, 23.396], [2.866, 6.894, 23.396], [6.288, 5.29, 19.68], [1.187, 5.103, 17.728], [6.506, 6.604, 18.02], [1.034, 7.62, 17.596], [6.364, 9.334, 23.344], [8.115, 1.326, 21.57], [4.614, 6.572, 21.577], [4.337, 10.295, 17.694], [9.862, 0.208, 21.869], [4.604, 3.98, 19.253], [6.363, 6.891, 23.396], [9.864, 6.894, 23.395], [4.62, 9.297, 21.384], [4.611, 4.045, 21.388], [2.864, 0.208, 21.869], [6.471, 7.989, 19.535], [0.869, 2.186, 18.381], [1.113, 1.32, 21.586], [4.683, 0.138, 15.623], [4.616, 8.042, 22.968], [9.965, 10.436, 19.652], [2.865, 9.335, 23.338], [8.114, 2.792, 22.965], [2.695, 1.108, 18.132], [3.091, 2.693, 19.315], [8.114, 4.05, 21.383], [6.369, 1.641, 23.393], [8.113, 8.042, 22.97], [9.863, 4.085, 23.34], [6.367, 0.205, 21.868], [2.866, 5.244, 19.756], [1.198, 10.223, 17.542], [9.896, 6.354, 17.863], [8.207, 9.042, 19.254], [8.506, 6.996, 13.8], [1.114, 2.793, 22.973], [2.816, 10.417, 19.786], [2.865, 5.455, 21.873], [9.859, 9.335, 23.341], [4.683, 7.453, 17.989], [4.097, 4.786, 17.482], [3.104, 7.22, 15.999], [3.294, 1.86, 16.385], [1.658, 8.747, 15.962], [0.435, 6.134, 13.532], [5.327, 8.853, 15.248], [6.87, 1.152, 18.255], [0.161, 8.355, 14.874], [6.431, 2.358, 15.029], [8.217, 7.589, 17.749], [4.729, 7.236, 15.26], [7.548, 5.09, 15.524], [6.175, 2.804, 19.057], [8.121, 3.054, 14.985], [4.31, 9.224, 12.45], [3.889, 3.68, 15.731], [6.247, 1.366, 16.467], [1.858, 1.432, 14.85], [2.651, 9.756, 13.065]]}, "run_times": ["melt and quench of 2 cells with the learned potential PET-MAD, 64 runs (162 atoms): 1,965 to 5,062 s each on 4 vCPUs (AMD EPYC, Intel Xeon).", "r²SCAN relaxation, 128 runs (162 atoms): 95 to 1,274 s each on 16 vCPUs (AMD EPYC, Intel Xeon).", "HSE06 single point, 3 runs (162 atoms): 422 to 584 s each on 16 vCPUs (AMD EPYC)."]}